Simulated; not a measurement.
{"formula": "Na2HgPb", "space_group": "Cmcm", "property": "Bader charges", "method": {"name": "r²SCAN, with Bader's analysis of the density", "program": "our DFT code", "known_error": "In our tests on over 100 crystals, our DFT code's and VASP's mean charges of an element differed by 0.01 e in the median, and by about 0.3 e at most, in perchlorates, where our DFT code's match a calculation with all the electrons."}, "notes": ["A Bader charge is not an oxidation state: in a salt it's usually smaller, and in an alloy it also counts how the atoms share the space.", "Our own script averages the atoms' charges, and gives any maximum of the density on a bond between two like atoms of a non-metal or metalloid to those atoms.", "Electrons between the atoms, as in an electride, count as an atom's unless the density has a maximum there.", "The values leave out spin–orbit coupling.", "The remaining notes are on the crystal's structure and ground state.", "A real form can lie above another if it is made at high pressure or temperature. DFT can also misrank two forms, as r²SCAN puts rutile above anatase, and hcp Co above bcc."], "structure": {"cell": {"a": 9.658, "b": 7.893, "c": 6.041}, "sites": [["Na", "8g", 0.1836, 0.3355, 0.25], ["Hg", "4a", 0, 0, 0], ["Pb", "4c", 0, 0.6816, 0.25]], "relaxed_in": "r²SCAN", "starting_structure": "a calculated one from the Materials Project"}, "values": {"mean_charges_e": {"Na": 0.79, "Hg": -0.58, "Pb": -1.0}, "mean_basin_volumes_Å3": {"Na": 11.6, "Hg": 38.9, "Pb": 53.0}}, "ground_state": {"method": "r²SCAN", "program": "our DFT code", "energy_above_hull_meV_per_atom": 24, "magnetic_order": "none"}, "notes_on_the_results": {"notes": ["The remaining notes are on the crystal's structure and ground state.", "Another structure of this formula, one built by analogy with a form of Na₂CdPb, in space group F-43m, lies 7 meV per atom below the crystal."]}, "run_times": {"this_property": ["Our DFT code, r²SCAN single point with Bader charges (8 atoms, 384 k-points): 19 s on 4 vCPUs (AMD EPYC)."]}}